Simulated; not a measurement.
{"formula": "Rb3Ce2TmS6", "space_group": "C2/m", "property": "effective masses", "method": {"name": "r²SCAN+rVV10 without spin–orbit coupling or phonons, as the bare bands' conductivity masses, averaged over each edge's carriers at 300 K", "program": "Our DFT code and BoltzTraP2 26.3.1", "known_error": "We have no test on magnets or on bands as narrow as its holes', whose masses depend strongly on the functional, and whose real carriers often hop as small polarons."}, "notes": ["A carrier's mass is the harmonic mean over directions.", "The distance to the next band is the least at one k-point, among the states within 0.1 eV of the edge.", "Real 4f levels, which are left out, can lie within the gap, and then take the place of a band edge.", "The moments are held in their order, which a real crystal may have lost at 300 K. Another order, even of nearly the same energy, can halve or double a heavy mass.", "Values are capped at 50 mₑ. A heavier mass is only rough, and the interpolation's noise can make it far too light.", "The remaining notes are on the crystal's structure and ground state.", "Tm is calculated as trivalent, with its 4f electrons held in the core, so their moment and levels are left out. Its PAW file is pslibrary's, regenerated with an added f projector that was set by agreement with VASP.", "r²SCAN leaves the 4f electron of trivalent Ce at the Fermi level, which can make an insulator a metal. A partly filled 4f shell has several states in r²SCAN, and a calculation can end in one that is up to 0.1 eV per atom above the lowest. Tm's empty 4f level may really lie below the conduction band, and narrow the gap.", "r²SCAN+rVV10 can choose the wrong magnetic order, or give one to a crystal that really has none."], "caution": "Some of these results are doubtful; see the notes after them.", "values": {"electron_mass_mₑ": 0.93, "electron_masses_by_direction_mₑ": {"at 11° from the normal to the ab plane": 0.87, "along b": 0.95, "at 11° from a": 0.97}, "electron_density_of_states_mass_mₑ": 1.7, "effective_density_of_conduction_states_at_300_K_per_cm3": 5.8e+19, "distance_to_the_next_conduction_band_of_its_spin_eV": 0.08, "hole_mass_mₑ": "over 50", "hole_masses_by_direction_mₑ": {"at 2° from c": "over 50", "across that direction": "over 50"}, "hole_density_of_states_mass_mₑ": 32, "effective_density_of_valence_states_at_300_K_per_cm3": 4.5e+21, "distance_to_the_next_valence_band_of_its_spin_eV": 0.0}, "structure": {"cell": {"a": 7.196, "b": 12.463, "c": 7.972, "beta": 107.52}, "sites": [["Rb", "2a", 0, 0, 0], ["Rb", "4g", 0, 0.3314, 0], ["Ce", "4h", 0, 0.1665, 0.5], ["Tm", "2d", 0, 0.5, 0.5], ["S", "4i", 0.246, 0, 0.6967], ["S", "8j", 0.2252, 0.3401, 0.696]], "relaxed_in": "r²SCAN+rVV10", "starting_structure": "a calculated one from the Alexandria database"}, "ground_state": {"method": "r²SCAN+rVV10", "program": "our DFT code", "energy_above_hull_meV_per_atom": 8, "magnetic_order_without_the_4f_moments_of_Tm": "antiferromagnetic"}, "notes_on_the_results": {"notes": ["Holes: 1900 mₑ at 2° from c and 1300 across that direction, with a harmonic mean of 1500. Their density-of-states mass, with all bands and valleys, is 31.9 mₑ. At the edge's own wavevector, the next band of its spin lies 0.01 eV lower. Among the states within 0.1 eV of the edge, that vertical distance falls to zero.", "The gap of these bands, 0.87 eV, is well under HSE06's, 3.04, so their edges may be other states than the real ones, or have other shapes.", "The conduction band may be cerium's 4f, which r²SCAN misplaces.", "The magnetic cell is twice as large as the crystal's primitive cell. That folds the bands, so the next band can be the same one, brought from another wavevector.", "The remaining notes are on the crystal's structure and ground state.", "Beside the open 4f shell of trivalent Ce, the gap in r²SCAN+rVV10 usually opens at the 4f levels, and one of this size was typically a third of HSE06's in our tests."]}, "run_times": {"this_property": ["Our DFT code, r²SCAN+rVV10 single point with band energies, 5 runs (24 atoms, 81 k-points, spin-polarised): from 40 s (bands at 34 k-points) to 1.9 min (bands at 320 k-points) on 16 vCPUs (AMD EPYC), summing to 6.4 min.", "BoltzTraP2, band interpolation and Boltzmann transport (24 atoms, 24 bands, 438 irreducible k-points): 7 s on 4 vCPUs (AMD EPYC).", "Together these used 1.7 vCPU-hours."]}}